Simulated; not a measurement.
{"formula": "FeS2", "space_group": "Pa-3", "property": "sound speeds, the Debye temperature, and rough estimates of the thermal conductivity", "method": {"name": "Christoffel's equation for sound, starting from the crystal as relaxed in LAK", "program": "VASP 6.6.1", "in_general": "The elastic constants, from strained cells in the ground state's own method, give the speeds and the Debye temperature. Cahill's model gives the conductivity of a glass, and Slack's formula a rough one for the crystal, with no scattering calculated and the anharmonicity guessed from Poisson's ratio. In our test on 51 measured crystals, with r²SCAN's elastic constants, Slack's was typically off by a factor of 2.6, either way. The ground state's own program gives the stresses. Our own scripts fit the elastic constants to them, and apply the published formulas."}, "structure": {"cell": {"a": 5.983}, "sites": [["Fe", "4a", 0, 0, 0], ["S", "8c", 0.3993, 0.3993, 0.3993]], "relaxed_in": "LAK", "starting_structure": "a measured one from the Crystallography Open Database"}, "values": {"longitudinal_sound_speed_of_a_polycrystal_in_km/s": null, "shear_sound_speed_of_a_polycrystal_in_km/s": null, "Debye_mean_of_the_sound_speeds_in_km/s": null, "highest_sound_speed_in_any_direction_in_km/s": null, "lowest_sound_speed_in_any_direction_in_km/s": null, "acoustic_impedance_of_a_polycrystal_in_MRayl": null, "Debye_temperature_from_the_elastic_constants_in_K": null, "least_lattice_thermal_conductivity_at_300_K_by_Cahill's_model_in_W/(m_K)": null, "lattice_thermal_conductivity_at_300_K_by_Slack's_formula_in_W/(m_K)": null}, "notes_on_the_results": {"notes": ["Sound, from the elastic constants by VASP's LAK: not settled, since a strained cell's calculation failed."]}, "run_times": {"this_calculation": ["The learned potential PET-OMat, finite-difference Hessian to precondition DFT's relaxation, 4 runs (12 atoms): 12 s each on 4 vCPUs (AMD EPYC), summing to 48 s.", "VASP, LAK relaxation in a fixed cell for the elastic constants, 3 runs (12 atoms, 10×10×10 k-mesh, spin-polarised): from 2.2 h (5 steps) to 7.0 h (7 steps) on 32 vCPUs (AMD EPYC), summing to 14 h.", "VASP, LAK relaxation in a fixed cell for the elastic constants, unfinished (12 atoms, 10×10×10 k-mesh, spin-polarised): 10 h on 32 vCPUs (AMD EPYC).", "Together these used 753 vCPU-hours."]}}